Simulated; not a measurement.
{"formula": "NiTi4(PO4)6", "space_group": "R-3", "property": "Bader charges", "method": {"name": "r²SCAN+U (U = 2.4 eV on Ni and 1.4 eV on Ti), with Bader's analysis of the density", "program": "our DFT code", "known_error": "In our tests on over 100 crystals, our DFT code's and VASP's mean charges of an element differed by 0.01 e in the median, and by about 0.3 e at most, in perchlorates, where our DFT code's match a calculation with all the electrons."}, "notes": ["Sites are numbered by element in the order of the structure's list, and are given only where an element's atoms differ by 0.05 e or more.", "A Bader charge is not an oxidation state: in a salt it's usually smaller, and in an alloy it also counts how the atoms share the space.", "Our own script averages the atoms' charges, and gives any maximum of the density on a bond between two like atoms of a non-metal or metalloid to those atoms.", "The remaining notes are on the crystal's structure and ground state.", "In our tests on oxides of divalent Mn or Ni, the gap in r²SCAN with a U was mostly too narrow, by up to 1.8 eV.", "r²SCAN+U can choose the wrong magnetic order, or give one to a crystal that really has none."], "caution": "The crystal's structure or ground state is in some doubt; see the notes after the results.", "values": {"mean_charges_e": {"Ni": 1.45, "Ti": 2.51, "P": 3.91, "O": -1.46}, "charges_of_unlike_sites_e": {"O1": -1.49, "O2": -1.42, "O3": -1.48, "O4": -1.44}, "mean_basin_volumes_Å3": {"Ni": 10.5, "Ti": 6.8, "P": 2.8, "O": 15.6}}, "structure": {"cell": {"a": 8.578, "c": 20.483}, "sites": [["Ni", "3a", 0, 0, 0], ["Ti", "6c", 0, 0, 0.1456], ["Ti", "6c", 0, 0, 0.3692], ["P", "18f", 0.0084, 0.2927, 0.7458], ["O", "18f", 0.0072, 0.1901, 0.6859], ["O", "18f", 0.0136, 0.1931, 0.8079], ["O", "18f", 0.0298, 0.8454, 0.9246], ["O", "18f", 0.0189, 0.1958, 0.4196]], "relaxed_in": "r²SCAN+U (U = 2.4 eV on Ni and 1.4 eV on Ti)", "starting_structure": "a calculated one from the Open Quantum Materials Database"}, "ground_state": {"method": "r²SCAN+U", "program": "our DFT code", "energy_above_hull_meV_per_atom": 2, "magnetic_order": "ferromagnetic", "kind_of_order_is_decided_in_this_method": false}, "notes_on_the_results": {"notes": ["The remaining notes are on the crystal's structure and ground state.", "The magnetic order is undecided, since the lowest states are too close to rank with confidence. The spins lie 8.4 Å or more apart and hardly couple, so they would be paramagnetic at all but the lowest temperatures."]}, "run_times": {"this_property": ["Our DFT code, r²SCAN+U single point with Bader charges (35 atoms, 98 k-points, spin-polarised): 54 s on 16 vCPUs (AMD EPYC)."]}}